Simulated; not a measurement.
{"formula": "Mo3NiB3", "space_group": "Cmcm", "property": "optical response and colour of a metal", "method": {"name": "r²SCAN", "program": "dft", "known_error": "In our tests on 21 metals, its reflectance near 633 nm missed the measured one by 4 percentage points in the median, but by 19 to 28 in copper, TiN and AuAl₂, and in an earlier test by 38 in VN."}, "notes": ["The spectrum is that of independent particles, without local fields or spin–orbit coupling. The free electrons' damping isn't calculated, but taken as 0.1 eV. The transitions between bands are smeared by 0.1 eV, and their lifetimes, which would smooth peaks and dips, are left out.", "A reflectance is a flat surface's at normal incidence, and the colour is that of its mirror reflection in daylight. They and ε are means over polarisations. The film is free-standing and has that mean ε, and the sunlight is AM1.5G. The sphere is far smaller than the wavelength, and a value for a range is a mean over photon energy.", "The lowest plasmon is taken as the first energy at which ε₁ rises through zero with an ε₂ under 2, or under 5 if that zero is sharp."], "structure": {"cell": {"a": 3.177, "b": 8.41, "c": 10.73}, "sites": [["Mo", "4c", 0, 0.0006, 0.25], ["Mo", "8f", 0, 0.287, 0.1086], ["Ni", "4a", 0, 0, 0], ["B", "4c", 0, 0.7064, 0.25], ["B", "8f", 0, 0.4122, 0.6039]], "relaxed_in": "r²SCAN", "starting_structure": "a calculated one from the Materials Project"}, "values": {"unscreened_plasma_energy_of_free_electrons_eV": 3.86, "least_unscreened_plasma_energy_over_polarisations_eV": 3.53, "polarisation_of_plasmon_and_onset": "along b", "lowest_plasmon_eV": null, "interband_onset_eV": null, "reflectance_percent": {"450 nm": 52, "550 nm": 59, "633 nm": 59, "650 nm": 59}, "permittivity_at_633_nm": {"ε1": 2.2, "ε2": 29}, "interband_ε2": {"0.5 eV": 66, "0.75 eV": 59, "1 eV": 46, "1.25 eV": 37, "1.5 eV": 32, "2 eV": 29, "3 eV": 17, "5 eV": 14}, "colour_CIELAB": {"L*": 81, "a*": -1, "b*": 6, "C*": 6}, "sunlight_absorbed_by_an_opaque_piece_percent": 40, "daylight_through_a_10_nm_film_percent": 17, "width_of_hyperbolic_range_eV": 0.0, "absorption_of_a_small_sphere_in_water_um2_per_um3": {"400 to 700 nm": 12, "700 to 1350 nm": 3.8}, "mean_interband_ε2_from_800_to_2500_nm": 47}, "ground_state": {"method": "r²SCAN", "program": "dft", "energy_above_hull_meV_per_atom": 0, "magnetic_order": "none"}, "notes_on_the_results": {"notes": ["The free electrons' plasma energy is 3.86 eV (3.5 along a, 4.1 along b and 3.9 along c). The plasmon is given for light polarised along b, where the crystal conducts best. That polarisation's ε₁ first rises through zero at 1.44 eV, but with an ε₂ of 32 that is too damped to count as a plasmon. That polarisation has no plasmon up to 24 eV.", "For light polarised along b, the ε₂ of the transitions between bands is already over 1 at 0.3 eV, the lowest energy that is looked at, so no onset is given.", "At 633 nm, by axis, ε is 9.5 + 29i along a, −0.95 + 26i along b and −1.8 + 33i along c. Depending on the polarisation, it reflects 56% along a, 58% along b and 62% along c, a contrast of 7 points by the unrounded values.", "The absorption of a small sphere of it in water has no strong, clear peak between 0.5 and 5 eV, but rises to 39 μm² per μm³ by 5 eV. The sphere's plasmon needs ε₁ near −3.5 and a small ε₂.", "From 1.67 eV to 2.79 eV, ε₁ is negative for one polarisation and positive for another, and that is the widest of several such stretches. But to count as hyperbolic it has to be larger in size than ε₂ in both, and no such range is 0.05 eV wide. Within that stretch it comes nearest at 2.60 eV, where ε is 4.5 + 24i along a, 1.8 + 19i along b and −3.9 + 15i along c."]}, "run_times": {"this_property": ["r²SCAN single point with independent-particle optics (14 atoms, 450 k-points, 89 empty bands): 37 min on 4 vCPUs (AMD EPYC)."]}}